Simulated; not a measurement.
{"material": "amorphous In₅₀Sn₂₅Zn₁₉W₆ oxide", "family": "amorphous oxide semiconductors", "design": {"base": "In", "second": "W", "second_percent": 6, "third": "Zn", "third_percent": 19, "fourth": "Sn", "fourth_percent": 25}, "nominal_atomic_percent": {"In": 19.08, "O": 61.83, "Sn": 9.54, "W": 2.29, "Zn": 7.25}, "method": "The learned potential PET-MAD-S 1.6 cooled 6 melts of about 101 atoms (starting temperature 3300 to 4100 K) at 74 to 91 K/ps, with its pressure corrected to DFT's, to 45% of their starting temperature, and then to 300 K in a few ps. r²SCAN+rVV10 then relaxed each glass's atoms and volume at 0 K. Springs kept the hot anions from pairing. So fast a quench leaves more disorder than a real glass has, and the composition may really crystallise or unmix. VASP then calculated the cells in r²SCAN+rVV10 at one k-point, without spin. A cell counts as relaxed if no force is over 0.15 eV/Å. A learned potential proposes how the ions follow a strain or a field, and directions in which it slides are pinned. That can leave one cell's modulus a fifth too high. The moduli are Voigt's averages, an upper bound. Neighbours are counted within 1.32 times the cation's usual distance to its three nearest anions, and their means are over the cations. The mean bond length averages each kind of bond's median. The formation energy is from the elements' crystals and molecules, whose runs had their own cutoff and k-meshes, with no correction. The electrons' responses are plain r²SCAN's. ε∞ is from our DFT code, by perturbation theory on a 3×3×3 mesh, with the cells as VASP had relaxed them. The ions' part of κ is VASP's, with Born charges from a finite field at one k-point. The spectrum is VASP's, of independent electrons on a 3×3×3 mesh, with the empty bands raised by HSE06's shift. Tauc's line is fitted where α is 30,000 to 200,000 per cm, and no gap is given where it ends well below the cells' lowest transitions. The index is at 633 nm, from our DFT code's ε∞, with that spectrum's dispersion.", "check_against_measurements": {"summary": "Against measurements on dense films and bulk glasses of oxides and oxynitrides, this method's mean error, and its root-mean-square error in a change, were: density 1% low and 5% (45 cases); Young's modulus 18% low and 21% (29 cases); index 1% high and 3% (34 cases); dielectric constant κ 3% low and 37% (76 cases); Tauc gap 13% low and 23% (31 cases, and 1 with no value). Over amorphous materials of all sorts, they were 1% high and 2% for 50 bond lengths, and 1% high and 13% for 53 coordination numbers. No formation energy or thermal conductivity was compared. Those cases had ε∞ from VASP's finite field at one k-point, so the index and κ with our DFT code's ε∞ haven't been compared with measurements.", "properties": {"density": {"bar": "met", "least_change_taken_as_resolved": "12%"}, "Young's modulus": {"bar": "missed, with an error in a change of 21% (23% among films), against a bar of 11% and 64% for predicting no change", "least_change_taken_as_resolved": "26%"}, "refractive index": {"bar": "missed, with an error in a change of 4.1% among films, against a bar of 3.5% and 19% for predicting no change", "least_change_taken_as_resolved": "7%"}, "dielectric constant κ": {"bar": "missed, with an error in a change of 37% (45% among films), against a bar of 15% and 90% for predicting no change", "least_change_taken_as_resolved": "57%"}, "mean bond length": {"bar": "missed, with an error in a change of 2.7% among films, against a bar of 2% and 22% for predicting no change", "least_change_taken_as_resolved": "4%"}, "mean coordination number": {"bar": "missed, with an error in a change of 13% (15% among films), against a bar of 10% and 69% for predicting no change", "least_change_taken_as_resolved": "17%"}}}, "density_g_per_cm3": {"mean": 6.652, "standard_error": 0.057, "cells": 5}, "youngs_modulus_gpa": {"mean": 98.18, "standard_error": 4.262, "cells": 5}, "refractive_index": {"mean": 2.174, "standard_error": 0.006, "cells": 3}, "static_dielectric_constant": {"mean": 16.997, "standard_error": 0.533, "cells": 3}, "tauc_gap_ev": {"mean": 2.457, "standard_error": 0.038, "cells": 3}, "mean_coordination": {"mean": 5.436, "standard_error": 0.062, "cells": 5}, "mean_bond_length_angstrom": {"mean": 2.092, "standard_error": 0.004, "cells": 5}, "formation_energy_ev_per_atom": {"mean": -1.779, "standard_error": 0.007, "cells": 5}, "reuss_lower_bound_on_youngs_modulus_gpa": 88.827, "neighbours": {"In": {"O": {"number": 5.653, "median_distance_angstrom": 2.157}}, "O": {"In": {"number": 1.759, "median_distance_angstrom": 2.157}, "Sn": {"number": 0.886, "median_distance_angstrom": 2.055}, "W": {"number": 0.19, "median_distance_angstrom": 1.888}, "Zn": {"number": 0.53, "median_distance_angstrom": 2.009}}, "Sn": {"O": {"number": 5.694, "median_distance_angstrom": 2.055}}, "W": {"O": {"number": 5.455, "median_distance_angstrom": 1.888}}, "Zn": {"O": {"number": 4.514, "median_distance_angstrom": 2.009}}}, "spectrum": {"note": "Near and below the gap it includes the defect states that so fast a quench leaves.", "photon_energy_ev": [1.5, 2.0, 2.5, 3.0, 3.5, 4.0, 4.5, 5.0, 5.5], "epsilon_2": [0.0, 0.006, 0.08, 0.307, 0.671, 1.098, 1.477, 2.038, 2.448]}, "notes_on_the_results": {"remarks": ["Cell 2 gave no relaxation. The relaxation stalled.", "HSE06's highest filled and lowest empty levels at Γ, which may be a defect's, lie 2.25, 2.12, 2.11 eV apart in the cells. It puts the six levels on each side of the gap 1.12 eV further apart, on average, than r²SCAN does.", "Tauc's line is fitted to the cells' mean r²SCAN spectrum of independent electrons, raised by that much, where α is 30,000 to 200,000 cm⁻¹. α first reaches 10,000 cm⁻¹ at 2.85 eV and 100,000 cm⁻¹ at 4.10 eV.", "The cells' own indices are 2.180, 2.181, 2.162, and those cells' mean density is 6.707 g/cm³."]}, "run_times": ["r²SCAN response to a field in our DFT code, 3 runs (102 to 104 atoms): 30 to 35 s each on one H100."]}